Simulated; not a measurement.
{"formula": "RhPdPtSb", "space_group": "P4/nmm", "property": "orbital make-up of the electronic states", "method": {"name": "r²SCAN, with Löwdin's projections of the states", "program": "our DFT code", "known_error": "In our tests on 61 crystals, our DFT code and VASP agreed within 0.05 eV on a centre and 1 point on a share nine times in ten, but another choice of orbitals often changes a share by 10 to 60% of itself, and typically moves a centre by 0.1 eV, or by 0.3 for an early metal's d and 0.7 for a metal's p."}, "notes": ["Our DFT code projects the states on free atoms' orbitals, made orthogonal by Löwdin's method, and our own script averages over energy, so counts and shares are approximate.", "A shell's centre is the mean energy of the middle 80% of its filled states, over all its element's atoms, and its marks are the means around their 10% and 90% points. Its count includes its share of the bonds, so a formally empty shell has one too.", "Energies are from the Fermi level, and states are counted down to −12 eV, or −17 for Sb 5s and Sb 5p. A shell may have gaps between its marks, so its centre is a mean and needn't be a level. Weight in a distant band can pull a mark far out, and the centre too.", "Densities of states are of both spins, and are converged to about 5%, except beside narrow peaks and in dips. Those at the Fermi level are averaged over about 0.1 eV, so beside a steep edge they take in its tail.", "The rest of the states lies in shells that aren't named, such as most elements' outer s, or in no orbital, as between the atoms. Most metals' empty p shells aren't projected on, so their neighbours' counts and shares take in part of that weight.", "These states are calculated without spin–orbit coupling, which would split Pt 5d and Sb 5p."], "structure": {"origin_choice": 2, "cell": {"a": 4.15, "c": 7.401}, "sites": [["Rh", "2a", 0.75, 0.25, 0], ["Pd", "2c", 0.25, 0.25, 0.2525], ["Pt", "2b", 0.75, 0.25, 0.5], ["Sb", "2c", 0.25, 0.25, 0.7674]], "relaxed_in": "r²SCAN", "starting_structure": "a calculated one from the Alexandria database"}, "values": {"filled_shells": {"Rh 4d": {"electrons_per_atom": 8.5, "centre_eV": -2.55, "lower_mark_eV": -5.1, "upper_mark_eV": -0.6}, "Pd 4d": {"electrons_per_atom": 9.4, "centre_eV": -2.83, "lower_mark_eV": -5.2, "upper_mark_eV": -0.8}, "Pt 5d": {"electrons_per_atom": 9.1, "centre_eV": -3.4, "lower_mark_eV": -5.8, "upper_mark_eV": -1.1}, "Sb 5s": {"electrons_per_atom": 1.5, "centre_eV": -10.81, "lower_mark_eV": -11.8, "upper_mark_eV": -4.6}, "Sb 5p": {"electrons_per_atom": 3.1, "centre_eV": -5.13, "lower_mark_eV": -7.1, "upper_mark_eV": -1.6}}, "states_at_the_fermi_level_per_eV_per_atom": 0.36, "mean_states_per_eV_per_atom_in_ranges_from_the_fermi_level": {"−1.5 to 0 eV": 0.96, "−0.3 to 0 eV": 0.53, "0 to 0.3 eV": 0.34, "0 to 1.5 eV": 0.49}, "shares_at_the_fermi_level_percent": {"Rh 4d": 35, "Pd 4d": 21, "Pt 5d": 19, "Sb 5p": 13, "Sb 5s": 2, "the rest": 9}, "states_at_the_fermi_level_per_eV_per_atom_of_its_element": {"Rh 4d": 0.5, "Pd 4d": 0.31, "Pt 5d": 0.28, "Sb 5s": 0.035, "Sb 5p": 0.19}}, "ground_state": {"method": "r²SCAN", "program": "our DFT code", "energy_above_hull_meV_per_atom": 84, "magnetic_order": "none"}, "notes_on_the_results": {"notes": ["Within 1.5 eV of the Fermi level the density of states, per eV and atom and averaged over about 0.1 eV, is highest (1.72) at −0.60 eV. It stays above half of that from −0.93 to −0.33 eV. Within 1.5 eV of the Fermi level it is lowest (0.28) at the upper end of that range."]}, "run_times": {"this_property": ["Our DFT code, r²SCAN single point with density of states (8 atoms, 405 k-points, 2,304-point k-mesh for the density of states): 11 s on 16 vCPUs (AMD EPYC)."]}}